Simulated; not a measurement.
{"material": "amorphous Sn₃₆In₃₅Zr₁₇Zn₁₂ oxide", "nominal_atomic_percent": {"In": 12.94, "O": 63.03, "Sn": 13.31, "Zn": 4.44, "Zr": 6.28}, "how_its_cells_were_made": "The learned potential PET-MAD-S 1.6 cooled 6 melts of about 99 atoms (starting temperature 3500 to 4300 K) at 77 to 96 K/ps, with its pressure corrected to DFT's, to 45% of their starting temperature, and then to 300 K in a few ps. VASP, in r²SCAN+rVV10 without spin, then relaxed each glass's atoms and volume at 0 K. Springs kept the hot anions from pairing. So fast a quench leaves more disorder than a real glass has, and the composition may really crystallise or unmix.", "cell": "Number 6 of 6. One cell's values scatter about the glass's.", "atoms_in_the_cell": {"In": 12, "O": 61, "Sn": 13, "Zn": 5, "Zr": 6}, "structure": {"method": "A learned potential's quench, last relaxed in r²SCAN+rVV10 by our DFT code.", "cubic_cell_side_angstrom": 10.658, "positions_angstrom": {"In": [[1.87, 7.82, 4.88], [1.12, 0.04, 10.31], [5.18, 10.27, 0.13], [6.83, 4.2, 1.35], [8.64, 8.91, 9.43], [1.02, 10.65, 3.09], [2.21, 2.51, 5.36], [2.62, 8.17, 1.54], [3.43, 2.13, 1.01], [7.28, 4.32, 5.73], [8.25, 0.41, 1.14], [5.22, 1.63, 6.44]], "O": [[2.77, 9.23, 3.49], [4.78, 0.8, 2.18], [8.7, 2.78, 5.17], [4.84, 3.51, 2.03], [8.63, 7.67, 2.5], [5.23, 6.41, 0.3], [0.81, 6.73, 1.87], [1.49, 9.32, 8.63], [8.89, 5.67, 5.59], [3.91, 1.44, 4.68], [0.63, 3.62, 6.25], [3.34, 3.56, 6.93], [10.13, 4.76, 10.63], [2.07, 5.28, 8.91], [7.16, 3.64, 10.03], [7.55, 6.12, 8.67], [0.89, 6.13, 4.44], [7.03, 9.67, 2.55], [10.02, 5.76, 8.01], [2.44, 7.23, 10.33], [4.77, 9.52, 5.82], [2.14, 9.38, 6.15], [1.63, 6.76, 6.87], [0.49, 1.65, 4.27], [7.79, 8.58, 5.44], [2.77, 3.95, 3.86], [7.23, 8.47, 7.92], [6.32, 0.66, 4.64], [3.26, 0.41, 10.45], [6.37, 3.22, 7.27], [1.05, 2.1, 9.63], [3.28, 6.13, 2.25], [4.67, 8.84, 1.61], [1.5, 1.61, 1.66], [5.54, 7.98, 3.76], [6.94, 8.45, 10.63], [5.56, 3.75, 4.7], [3.65, 0.95, 7.66], [9.35, 0.27, 2.98], [7.84, 5.94, 0.84], [6.72, 0.94, 10.59], [6.49, 6.23, 6.35], [9.97, 8.3, 7.57], [9.01, 2.83, 8.29], [1.02, 9.5, 1.36], [10.62, 9.2, 4.64], [2.06, 4.19, 1.03], [4.71, 9.02, 9.23], [9.55, 10.55, 10.19], [3.85, 6.23, 5.18], [10.42, 4.08, 2.61], [6.23, 5.68, 2.83], [7.44, 2.68, 2.72], [1.03, 1.11, 6.93], [4.24, 7.49, 7.42], [4.66, 5.48, 8.73], [10.04, 7.53, 10.2], [9.21, 0.27, 6.66], [6.44, 0.56, 7.75], [9.41, 2.18, 1.24], [3.92, 3.32, 9.96]], "Sn": [[9.99, 2.18, 6.67], [1.48, 5.11, 2.86], [8.38, 7.05, 6.93], [0.3, 9.89, 6.72], [9.68, 6.49, 1.21], [5.62, 2.14, 3.46], [0.41, 3.06, 0.62], [3.25, 5.55, 7.2], [9.45, 2.41, 3.33], [5.33, 7.61, 5.69], [8.76, 4.64, 9.18], [4.46, 5.07, 3.55], [8.69, 9.19, 3.79]], "Zn": [[5.51, 3.74, 8.89], [7.39, 10.13, 6.6], [2.66, 2.46, 8.54], [0.12, 5.41, 6.09], [7.39, 1.76, 8.89]], "Zr": [[4.88, 9.92, 3.64], [3.49, 9.66, 7.73], [0.91, 7.07, 8.85], [6.45, 7.54, 1.81], [3.39, 5.4, 10.55], [5.76, 7.26, 9.11]]}}, "density": {"method": "The volume that VASP's r²SCAN+rVV10 gave after the learned potential's quench.", "known_error": "It was 4% from the measured density (root mean square) in 45 oxide glasses and dense films.", "g_per_cm3": 6.54}, "thermal_conductivity": {"method": "Calculated by the harmonic theory of Allen and Feldman, in r²SCAN+rVV10 without spin, by our plane-wave PAW DFT code. That relaxed the cell's atoms again at its volume, to 0.003 eV/Å, and found its force constants by perturbation theory, at 500 eV and Γ. They were interpolated to 4×4×4 wavevectors, with the long-ranged forces of the Born charges. A mode's diffusivity sums its couplings to the others by the heat flux, and we gave that sum's delta function a Gaussian's standard deviation of 1.1 meV, which is four spacings of the lower half of the modes. The modes have Bose–Einstein statistics, and the structure is frozen at every temperature. Anharmonicity, the long free paths of sound waves, any electrons' heat and a film's interfaces are left out.", "known_error": "It usually reads low, and it failed its check on films. For about 55 bulk oxide glasses at room temperature, it gave a median 0.8 of the measured value, and 0.65 to 1.1 for eight in ten. About a quarter of those were measured as diffusivities, which we multiplied by our own heat capacities. For 19 oxide and nitride films the median was 0.8 too, but that range was 0.5 to 1.6, and it predicted the changes between one laboratory's films no better than assuming none. In–Zn and In–Ga–Zn oxides read 0.45 to 0.75, and no oxide of Hf or Zr could be checked. Other temperatures are nearly unchecked, and the cold values can be much lower still, as Si₃N₄'s was at 100 K.", "at_300_k_w_per_m_k": 0.85, "along_x_y_and_z_at_300_k_w_per_m_k": [0.853, 0.868, 0.828], "by_temperature_w_per_m_k": {"100 K": 0.455, "150 K": 0.611, "200 K": 0.721, "250 K": 0.797, "300 K": 0.85, "400 K": 0.914, "500 K": 0.948, "600 K": 0.969}}, "dielectric_response": {"method": "Perturbation theory in r²SCAN+rVV10 by our DFT code, on a shifted 2×2×2 mesh, with the ions' part from the harmonic modes at Γ. One soft mode can dominate that part in a cell.", "known_error": "These weren't themselves checked against measurements. In 356 oxide cells both constants were a median 2% above those of a method in VASP, whose static constant erred by about 25% against measured oxides. That one was 1.6 to 1.8 times too high for five of nine films with much La or Zr, and only 0.4 to 0.6 of the four highest measured constants, those of Nb₂O₅, SrTa₂O₆, LaLuO₃ and a bismuth borate.", "electronic_dielectric_constant": 4.5, "static_dielectric_constant": 18.2, "mean_born_charges_e": {"In": 3.35, "O": -2.2, "Sn": 4.05, "Zn": 2.25, "Zr": 4.99}}, "run_times": ["r²SCAN+rVV10 relaxation, perturbation theory with a field and Allen–Feldman sums in our DFT code (97 atoms): 579 s on 16 vCPUs (AMD EPYC)."]}